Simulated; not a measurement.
{"formula": "CeO2", "space_group": "Fm-3m", "property": "relaxed structure and ground state", "method": {"name": "rev-vdW-DF2", "program": "VASP 6.6.1", "in_general": "The crystal is relaxed with density functional theory in VASP, a plane-wave PAW code, using rev-vdW-DF2, a nonlocal van der Waals functional, with spin. DFT starts from a learned potential's guess (PET-MAD or PET-OMat) where that lies near the starting structure, and from the starting structure too where the guess goes far. A few collinear magnetic orders are tried wherever a moment survives, and the relaxation keeps the starting symmetry unless such an order lowers it. All this is at 0 K, for perfectly ordered crystals, without zero-point energy, spin–orbit coupling or a Hubbard U. VASP gives the energies, forces and stresses, and our own optimiser moves the atoms and the cell, with the stress corrected for the finite cutoff."}, "values": {"volume_Å3_per_atom": 13.44, "density_g_per_cm3": 7.09, "formation_energy_eV_per_atom": -3.603, "band_gap_eV": 1.86, "least_direct_gap_eV": 1.94, "magnetic_order": "none"}, "structure": {"cell": {"a": 5.443}, "sites": [["Ce", "4a", 0, 0, 0], ["O", "8c", 0.25, 0.25, 0.25]], "relaxed_in": "rev-vdW-DF2", "starting_structure": "a measured one from the Crystallography Open Database", "before_relaxation": {"space_group": "Fm-3m", "cell": {"a": 5.41}, "sites": [["Ce", "4a", 0, 0, 0], ["O", "8c", 0.25, 0.25, 0.25]]}}, "measured": ["Measured at 295 K: a = 5.410 Å (Artini et al., Inorganic Chemistry, 2015; COD 4343161). The relaxed volume is 1.8% larger."], "notes_on_the_results": {"notes": ["Relaxed CeO₂: space group Fm-3m, 3 atoms in the primitive cell, 13.44 Å³ per atom, 7.09 g/cm³", "Neighbours: Ce has 8 O at 2.36 Å [CeO₈ cube]. O has 4 Ce at 2.36 Å. The shortest Ce–Ce distance is 3.85 Å.", "Formation energy: −3.603 eV per atom, from fcc Ce (space group Fm-3m) and O₂ molecules.", "Magnetism: no moments survive from a start with parallel spins.", "Band gap (rev-vdW-DF2): 1.86 eV, indirect, from a point near k = (0.53, 0.53, 0) to L. The least direct gap is 1.94 eV, at a point near k = (0.56, 0.56, 0). Here k is in the reciprocal axes of the conventional cell."]}, "run_times": {"this_calculation": ["VASP, rev-vdW-DF2 single point, 2 runs (3 atoms): 13 s (5×5×5 k-mesh, spin-polarised, light settings) and 24 s (8×8×8 k-mesh) on 16 vCPUs (AMD EPYC).", "The learned potential PET-OMat, finite-difference Hessian to precondition DFT's relaxation (3 atoms): 8 s on 4 vCPUs (AMD EPYC).", "VASP, rev-vdW-DF2 relaxation (3 atoms, 5×5×5 k-mesh, 3 steps): 37 s on 16 vCPUs (AMD EPYC).", "VASP, rev-vdW-DF2 single point with band energies (3 atoms, 6×6×6 k-mesh, bands at 91 k-points): 30 s on 16 vCPUs (AMD EPYC).", "Together these used 28 vCPU-minutes."]}}